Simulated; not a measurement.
{"formula": "TaRh6Zn5", "space_group": "Cmmm", "property": "relaxed structure and formation energy", "method": {"name": "r²SCAN", "program": "dft", "known_error": "On alloys and other crystals with few anions or none in our tests, it missed measured formation enthalpies by 0.05 eV per atom and volumes by 1.5% on average. Its competing phases and elements may have used any of our builds. Put on one zero, their energies agreed within 0.13 meV per atom in nine of ten, but about one magnetic run in fifty ended in another state."}, "notes": ["A learned potential took the relaxation's first steps, and DFT finished it. No distortion of lower symmetry was looked for, except any that an order of spins or orbitals brings, so the crystal may be unstable against one.", "The values with spin–orbit coupling rest on a further run, with no atom moved. All the others leave it out.", "The hull is built from a list of measured and predicted phases of these elements, in the same method. Most of those were relaxed by a learned potential and then loosely by DFT, which in a few left the potential's cell as it was.", "In our tests the cohesive energies of 22 transition metals missed by 0.4 eV per atom on average, and a compound carries its elements' errors in proportion.", "The states at the Fermi level are averaged over about 0.1 eV.", "A label such as Rh1 counts that element's sites, in the structure's order.", "The formation energy is relative to bcc Ta, fcc Rh and hcp Zn.", "Our list of phases has no other structure of this formula, so none was compared."], "structure": {"cell": {"a": 4.271, "b": 12.729, "c": 6.044}, "sites": [["Ta", "2a", 0, 0, 0], ["Rh", "4l", 0, 0.5, 0.2523], ["Rh", "8n", 0, 0.1665, 0.2512], ["Zn", "2d", 0, 0, 0.5], ["Zn", "4i", 0, 0.3319, 0], ["Zn", "4j", 0, 0.3337, 0.5]], "relaxed_in": "r²SCAN", "before_relaxation": {"source": "a calculated one from the Alexandria database", "space_group": "Cmmm", "cell": {"a": 4.32, "b": 12.885, "c": 6.109}, "sites": [["Ta", "2a", 0, 0, 0], ["Rh", "4l", 0, 0.5, 0.2512], ["Rh", "8n", 0, 0.1661, 0.2508], ["Zn", "2d", 0, 0, 0.5], ["Zn", "4i", 0, 0.3317, 0], ["Zn", "4j", 0, 0.3336, 0.5]]}}, "values": {"formation_energy_eV_per_atom": -0.58, "energy_above_hull_meV_per_atom": 0, "cohesive_energy_eV_per_atom": 4.58, "band_gap_eV": 0.0, "states_at_fermi_level_per_eV_per_atom": 0.36, "unenhanced_sommerfeld_coefficient_mJ_per_K2_per_mol_of_atoms": 0.84, "density_g_per_cm3": 11.37, "volume_Å3_per_atom": 13.69, "magnetic_order": "none", "formation_energy_with_spin_orbit_eV_per_atom": -0.579, "band_gap_with_spin_orbit_eV": 0.0, "states_at_fermi_level_with_spin_orbit_per_eV_per_atom": 0.36, "dimensions_of_bonding": 3, "is_polar": false, "nearest_neighbours_Å": {"Rh–Zn": 2.59, "Ta–Rh": 2.61}, "neighbours": {"Ta": "8 Rh (4 at 2.61 and 4 at 2.62 Å) and 6 Zn at 3.02 Å", "Rh1": "6 Zn (2 at 2.59, 2 at 2.61 and 2 at 2.63 Å), 2 Ta at 2.62 Å and 6 Rh (1 at 2.99, 4 at 3.01 and 1 at 3.05 Å)", "Rh2": "7 Zn (2 at 2.60, 3 at 2.61 and 2 at 2.62 Å), 1 Ta at 2.61 Å and 6 Rh (5 at 3.01 and 1 at 3.04 Å)", "Zn1": "8 Rh (4 at 2.60 and 4 at 2.61 Å), 4 Zn at 3.01 Å and 2 Ta at 3.02 Å", "Zn2": "8 Rh (2 at 2.60, 4 at 2.62 and 2 at 2.63 Å), 4 Zn (2 at 2.98 and 2 at 3.02 Å) and 2 Ta at 3.02 Å", "Zn3": "8 Rh (2 at 2.59 and 6 at 2.61 Å) and 6 Zn (2 at 3.01 and 4 at 3.02 Å)"}, "lowest_mixture_of_other_formulas": [{"formula": "TaRh4Zn3", "space_group": "P4/mmm", "share_of_atoms": 0.667, "formation_energy_eV_per_atom": -0.637, "structure_is_from": "Alexandria"}, {"formula": "RhZn", "space_group": "Pm-3m", "share_of_atoms": 0.333, "formation_energy_eV_per_atom": -0.436, "structure_is_from": "the Materials Project"}], "energy_above_that_mixture_meV_per_atom": -10}, "notes_on_the_results": {"notes": ["The relaxed crystal is itself among the listed phases, one from Alexandria.", "No lower state came from starting with parallel spins."]}, "run_times": {"relaxation_and_ground_state": ["The learned potential PET-MAD, first guess at the structure, which DFT may not use (12 atoms): 12 s on 4 vCPUs (Intel Xeon).", "r²SCAN single point, 5 runs (12 atoms): from 13 s (192 k-points, light settings) to 32 s (540 k-points) on 4 vCPUs (AMD EPYC), summing to 1.7 min.", "r²SCAN relaxation, 2 runs (12 atoms): 11 s (216 k-points, 5 steps) and 14 s (540 k-points, 4 steps) on 16 vCPUs (AMD EPYC).", "r²SCAN single point with band energies (12 atoms, 270 k-points, bands at 220 k-points): 12 s on 16 vCPUs (AMD EPYC).", "r²SCAN single point with density of states (12 atoms, 144 k-points, 1,152-point k-mesh for the density of states): 12 s on 16 vCPUs (AMD EPYC).", "r²SCAN+SOC single point with density of states (12 atoms, 144 k-points, 1,152-point k-mesh for the density of states): 36 s on 16 vCPUs (AMD EPYC).", "Together these used 30 vCPU-minutes."]}}